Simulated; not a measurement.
{"formula": "Rb5SbO5", "space_group": "C2", "property": "relaxed structure and formation energy", "method": {"name": "r²SCAN", "program": "dft", "known_error": "On oxides and halides in our tests, it missed measured formation enthalpies by 0.07 eV per atom and volumes by 1% on average. Its competing phases and elements may have used any of our builds. Put on one zero, their energies agreed within 0.13 meV per atom in nine of ten, but about one magnetic run in fifty ended in another state."}, "notes": ["A learned potential took the relaxation's first steps, and DFT finished it. No distortion of lower symmetry was looked for, except any that an order of spins or orbitals brings, so the crystal may be unstable against one.", "The values with spin–orbit coupling rest on a further run, with no atom moved. All the others leave it out.", "The hull is built from a list of measured and predicted phases of these elements, in the same method. Most of those were relaxed by a learned potential and then loosely by DFT, which in a few left the potential's cell as it was.", "A label such as Rb1 counts that element's sites, in the structure's order.", "The formation energy is relative to bcc Rb, rhombohedral Sb and O₂ molecules.", "The gap in r²SCAN is typically 20 to 30% too narrow, by our tests."], "structure": {"cell": {"a": 11.802, "b": 5.932, "c": 7.21, "beta": 110.4}, "sites": [["Rb", "2a", 0, 0, 0], ["Rb", "4c", 0.161, 0.4294, 0.3258], ["Rb", "4c", 0.194, 0.4113, 0.8076], ["Sb", "2b", 0, 0.9385, 0.5], ["O", "2b", 0, 0.2632, 0.5], ["O", "4c", 0.1253, 0.8862, 0.3772], ["O", "4c", 0.1264, 0.8669, 0.7634]], "relaxed_in": "r²SCAN", "before_relaxation": {"source": "a calculated one from the Open Quantum Materials Database", "space_group": "C2", "cell": {"a": 11.842, "b": 5.937, "c": 7.254, "beta": 110.6}, "sites": [["Rb", "2a", 0, 0, 0], ["Rb", "4c", 0.1607, 0.436, 0.324], ["Rb", "4c", 0.1918, 0.4238, 0.8089], ["Sb", "2b", 0, 0.9501, 0.5], ["O", "2b", 0, 0.2785, 0.5], ["O", "4c", 0.1262, 0.8933, 0.3778], ["O", "4c", 0.1283, 0.8814, 0.7668]]}}, "values": {"formation_energy_eV_per_atom": -1.5, "energy_above_hull_meV_per_atom": 56, "cohesive_energy_eV_per_atom": 3.36, "band_gap_eV": 1.79, "gap_is_direct": false, "least_direct_gap_eV": 1.98, "density_g_per_cm3": 4.42, "volume_Å3_per_atom": 21.5, "magnetic_order": "none", "formation_energy_with_spin_orbit_eV_per_atom": -1.497, "band_gap_with_spin_orbit_eV": 1.8, "least_direct_gap_with_spin_orbit_eV": 1.98, "dimensions_of_bonding": 3, "is_polar": true, "nearest_neighbours_Å": {"Sb–O": 1.93, "Rb–O": 2.69}, "neighbours": {"Rb1": "4 O (2 at 2.69 and 2 at 2.74 Å) [RbO₄, all to one side, with angles of 62, 109, 147 and 151°]", "Rb2": "5 O (4 at 2.69 to 2.82 and 1 at 3.29 Å)", "Rb3": "5 O at 2.72 to 3.31 Å [distorted RbO₅ square pyramid]", "Sb": "5 O (1 at 1.93, 2 at 1.99 and 2 at 2.01 Å) [SbO₅ square pyramid]", "O1": "1 Sb at 1.93 Å and 4 Rb (2 at 2.72 and 2 at 2.80 Å)", "O2": "1 Sb at 1.99 Å and 5 Rb (4 at 2.69 to 2.89 and 1 at 3.29 Å)", "O3": "1 Sb at 2.01 Å and 5 Rb at 2.74 to 3.31 Å"}, "shortest_distances_of_other_pairs_Å": {"Rb–Rb": 3.36, "Rb–Sb": 3.62}, "lowest_mixture_of_other_formulas": [{"formula": "Rb3SbO4", "space_group": "Pnma", "share_of_atoms": 0.727, "formation_energy_eV_per_atom": -1.695, "structure_is_from": "Alexandria"}, {"formula": "Rb2O", "space_group": "Fm-3m", "share_of_atoms": 0.273, "formation_energy_eV_per_atom": -1.059, "structure_is_from": "the Materials Project"}], "energy_above_that_mixture_meV_per_atom": 21}, "notes_on_the_results": {"notes": ["The crystal lies 56 meV per atom above another structure of this formula, one built by analogy with a form of Na₅TaO₅, in space group C2/c. That structure has a formation energy of −1.556 eV per atom and 21.2 Å³ per atom, and is listed with 22 atoms in its primitive cell. On its own mesh of k-points, that structure's gap is 2.5 eV in r²SCAN.", "The relaxed crystal is itself among the listed phases, one from OQMD.", "No moments survive from a start with parallel spins.", "The band gap is indirect, from the zone-boundary point k = (0, 0, 0.5) to Γ. The least direct gap lies at Γ. Here k is in the reciprocal axes of the conventional cell."]}, "run_times": {"relaxation_and_ground_state": ["The learned potential PET-MAD, first guess at the structure, which DFT may not use (11 atoms): 13 s on 4 vCPUs (AMD EPYC).", "r²SCAN single point, 3 runs (11 atoms): from 21 s (30 k-points) to 25 s (48 k-points, spin-polarised) on 4 vCPUs (Intel Xeon), summing to 68 s.", "r²SCAN relaxation (11 atoms, 48 k-points, 5 steps): 20 s on 4 vCPUs (AMD EPYC).", "r²SCAN single point with band energies, 2 runs (11 atoms, 48 k-points): 23 s (bands at 21 k-points) and 31 s (bands at 107 k-points) on 4 vCPUs.", "r²SCAN+SOC single point with band energies (11 atoms, 30 k-points, bands at 11 k-points): 7 s on 16 vCPUs (AMD EPYC).", "Together these used 12 vCPU-minutes."]}}